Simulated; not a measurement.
{"fragment": "SiI", "formula": "SiI", "face": "δ-Ni₂Si(100)", "about": "Part of a network of reactions for the thermal atomic layer deposition of Ni2Si on itself. The slab was cut from the crystal at rev-vdW-DF2's lattice (a = 5.016, b = 3.715, c = 7.040 Å), and is 6.9 Å thick, with its lowest 44% of atoms held and Ni outermost. In rev-vdW-DF2 it had the lowest surface energy, by only 1 to 3%, of 57 endings of 9 low-index faces that aren't polar, each in its smallest cell, at chemical potentials midway between those of the film's equilibria with its two neighbouring solids. In rev-vdW-DF2's tests of this slab with Cl, CO and an adatom, a finer k-mesh than the energies' moved an energy of adsorption by up to 0.007 eV (0.5%), a wider cell (where the site was the same) by 0.009 eV (0.7%), and more held layers by 0.07 eV (5.0%), where the percentages are of those energies' mean size. The film is taken to be this form of the crystal, though it may grow in another, or be amorphous.", "method": "Plane-wave PAW DFT. rev-vdW-DF2 made the structures and vibrations, from starts that learned potentials proposed, and r²SCAN+rVV10, optB88-vdW and RPBE are single points on those structures. optB88-vdW is close kin to rev-vdW-DF2, so their agreement shows little, and RPBE has no dispersion, so it binds large fragments too weakly. A star marks what is adsorbed. Each fragment is alone in its cell on a clean face, where a film that grows is crowded and rough. Energies are electronic, with no zero-point energy unless they say so. The slab is Ni48Si24, with its lowest 32 atoms held, in a cell of 1.05 nm² by 22.5 Å, with a dipole correction. Its k-mesh is 2×2 shifted for structures and 3×3 for energies, which are extrapolated from a Gaussian smearing of 0.2 eV. Each energy had a search for lower electronic states. rev-vdW-DF2's also tested for a magnet, and the other methods have spin only where it found one. Free molecules and solids were relaxed in rev-vdW-DF2 too, in cells and meshes of their own, and each method has one cutoff for them and the slab. Atoms count as bonded within 1.22 times the sum of their covalent radii plus 0.1 Å, and hollows of different stacking aren't told apart. Wavenumbers are with the slab held still, so by the reduced mass the stretch of a bond to one of its atoms is too low, by up to about half where that atom is much the lighter.", "search": "The learned potential PET-MAD relaxed 40 starts, which were made by docking it at random sites. It then tried 16 changes to the lowest. Another learned potential relaxed 48 more starts. DFT relaxed 7 of the proposed structures.", "known_errors": ["Against 9 binding energies of H, O and small molecules on Ru, Rh and Ir, derived from measurements, the mean absolute error was 0.33 eV (29% of the mean size) in rev-vdW-DF2, 0.49 (43%) in r²SCAN+rVV10, 0.33 (29%) in optB88-vdW and 0.29 (25%) in RPBE. In rev-vdW-DF2, all of them were too strong. RPBE's error is mostly that of NH₃ and two alkanes, which it binds too weakly or not at all. In rev-vdW-DF2, 7 differences between them of over 0.2 eV (0.61 on average) were 25% off, and 100% had the right sign. So rev-vdW-DF2 missed our pass mark (0.2 eV and 25%, with differences under 50% off and 85% right in sign). Trends between faces are barely tested. No measured case had a halogen, a precursor or a large ligand, or was on Mo or a compound.", "A random 75 early fragments were searched again, about three times as hard and from another seed. In rev-vdW-DF2 that found a state over 0.1 eV lower (3% of a mean formation energy) in 6 of them, by at most 0.8 eV. The larger ones among them had had about 50 to 65 starts on PET-MAD, where later ones have 112."], "first_starts_that_became_something_else_on_PET-MAD": {"I* + Si*": 15}, "formation_energy_eV": {"reaction": "SiH4(g) + HI(g) → SiI* + 2.5 H2(g)", "rev-vdW-DF2": -2.13, "r²SCAN+rVV10": -2.23, "optB88-vdW": -1.97, "RPBE": -1.35, "range": "0.88 eV, 46% of their mean size (0.26 eV without RPBE)", "signs": "agree"}, "in_rev-vdW-DF2": {"bonded": "Si to 3 Ni and 1 Si; I to 2 Ni", "bonds_to_the_slab_Å": {"Si1–Ni(s)": [2.17, 2.22, 2.55], "Si1–Si(s)": [2.7], "I2–Ni(s)": [2.57, 2.61]}, "bader_charge_e": 0.27, "bader_charges_e": {"Si1": 0.48, "I2": -0.21}, "work_function_eV": {"clean": 4.95, "with_it": 4.94}, "d_band_centre_of_the_bonded_atoms_when_clean_eV": -1.55, "largest_move_of_a_slab_atom_Å": 0.31, "wavenumbers_cm-1": "31 64 95 122 237 323", "poses_and_their_eV_above_it_on_the_structures_mesh": [["Si to 3 Ni and 1 Si; I to 2 Ni", 0.0], ["Si to 4 Ni and 1 Si; I to 2 Ni", 0.16], ["Si to 4 Ni and 1 Si; I to 1 Ni", 0.21], ["Si to 3 Ni and 1 Si; I to 1 Ni", 0.22], ["Si to 4 Ni and 3 Si", 0.35]], "structure_Å": "Si1 0.00 0.00 1.14; I2 3.01 0.14 2.06; Ni(s) -0.26 -0.45 -1.35; Si(s) 1.25 1.24 -0.90; Ni(s) -1.00 1.56 0.01; Ni(s) 1.68 -1.06 0.15; Ni(s) 3.45 0.83 -0.38"}, "notes_on_the_results": {"doubts": ["It is 0.16 eV higher in rev-vdW-DF2 in the lowest pose found with no bond past the usual limit."]}, "run_times": ["a search for a fragment's poses with the learned potential PET-MAD (74 atoms): 135 s on 16 vCPUs (AMD EPYC).", "relaxations with a learned potential, and not DFT (74 atoms): 7 s on one shared H100.", "rev-vdW-DF2 relaxation of a slab, 8 runs (72 to 74 atoms): 23 to 349 s each on 16 vCPUs (AMD EPYC, Intel Xeon).", "rev-vdW-DF2 single point on a slab, with a search for lower electronic states, 3 runs (72 to 74 atoms): 21 to 1,153 s each on 16 vCPUs (AMD EPYC, Intel Xeon).", "r²SCAN+rVV10 single point on a slab, with a search for lower electronic states, 2 runs (72 to 74 atoms): 89 to 122 s each on 16 vCPUs (AMD EPYC).", "optB88-vdW single point on a slab, with a search for lower electronic states, 2 runs (72 to 74 atoms): 32 to 48 s each on 16 vCPUs (AMD EPYC).", "RPBE single point on a slab, with a search for lower electronic states, 2 runs (72 to 74 atoms): 26 to 50 s each on 16 vCPUs (AMD EPYC, Intel Xeon).", "rev-vdW-DF2 force constants of an adsorbate by finite differences in the DFT code (74 atoms): 112 s on 16 vCPUs (AMD EPYC)."]}